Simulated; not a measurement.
{"formula": "Y2Pt5Cu2Ga", "space_group": "P4/mbm", "property": "optical response and colour of a metal", "method": {"name": "r²SCAN", "program": "dft", "known_error": "In our tests on 21 metals, its reflectance near 633 nm missed the measured one by 4 percentage points in the median, but by 19 to 28 in copper, TiN and AuAl₂, and in an earlier test by 38 in VN."}, "notes": ["The spectrum is that of independent particles, without local fields or spin–orbit coupling. The free electrons' damping isn't calculated, but taken as 0.1 eV. The transitions between bands are smeared by 0.1 eV, and their lifetimes, which would smooth peaks and dips, are left out.", "A reflectance is a flat surface's at normal incidence, and the colour is that of its mirror reflection in daylight. They and ε are means over polarisations. The film is free-standing and has that mean ε, and the sunlight is AM1.5G. The sphere is far smaller than the wavelength, and a value for a range is a mean over photon energy.", "r²SCAN puts the filled d bands of Cu too high, so any transitions from them begin too low, in a true metal by some tenths of an eV.", "The lowest plasmon is taken as the first energy at which ε₁ rises through zero with an ε₂ under 2, or under 5 if that zero is sharp. The strongest peak of energy loss can lie far higher. Over 8 eV ε₁ often grazes zero, so the plasmon can be many eV wide, and another zero could have counted. Its energy hasn't been tested against measurement."], "structure": {"cell": {"a": 9.335, "c": 3.802}, "sites": [["Y", "4g", 0.1747, 0.6747, 0], ["Pt", "2c", 0, 0.5, 0.5], ["Pt", "8j", 0.0669, 0.2036, 0.5], ["Cu", "4g", 0.3765, 0.8765, 0], ["Ga", "2a", 0, 0, 0]], "relaxed_in": "r²SCAN", "starting_structure": "a calculated one from the Alexandria database"}, "values": {"unscreened_plasma_energy_of_free_electrons_eV": 3.19, "least_unscreened_plasma_energy_over_polarisations_eV": 2.28, "polarisation_of_plasmon_and_onset": "along c", "lowest_plasmon_eV": 13.01, "interband_onset_eV": null, "reflectance_percent": {"450 nm": 55, "550 nm": 59, "633 nm": 60, "650 nm": 60}, "permittivity_at_633_nm": {"ε1": -1.9, "ε2": 24}, "interband_ε2": {"0.5 eV": 61, "0.75 eV": 74, "1 eV": 55, "1.25 eV": 40, "1.5 eV": 30, "2 eV": 24, "3 eV": 11, "5 eV": 7.3}, "plasmonic_quality_−ε1/ε2_at_633_nm": 0.08, "colour_CIELAB": {"L*": 81, "a*": -1, "b*": 4, "C*": 4}, "sunlight_absorbed_by_an_opaque_piece_percent": 38, "daylight_through_a_10_nm_film_percent": 20, "width_of_hyperbolic_range_eV": 0.0, "absorption_of_a_small_sphere_in_water_um2_per_um3": {"400 to 700 nm": 16, "700 to 1350 nm": 4.0}, "mean_interband_ε2_from_800_to_2500_nm": 53}, "ground_state": {"method": "r²SCAN", "program": "dft", "energy_above_hull_meV_per_atom": 32, "magnetic_order": "none"}, "notes_on_the_results": {"notes": ["The free electrons' plasma energy is 3.19 eV (2.3 across c and 4.5 along c). The plasmon is given for light polarised along c, where the crystal conducts best. That polarisation's ε₁ first rises through zero at 0.51 eV, but with an ε₂ of 72 that is too damped to count as a plasmon. The lowest zero that is sharp, or has little loss, is the plasmon at 13.01 eV.", "Up to 8 eV, the mean ε₂ of the transitions between bands has a local peak of 74 at 0.7 eV. For light polarised along c, the ε₂ of the transitions between bands is already over 1 at 0.3 eV, the lowest energy that is looked at, so no onset is given. A clear window, in which it stays under 1 just above the plasmon, is looked for only where the plasmon lies under 5 eV.", "At 633 nm, by axis, ε is 2.6 + 26i across c and −11 + 19i along c. Depending on the polarisation, it reflects 56% across c and 66% along c, a contrast of 10 points.", "The absorption of a small sphere of it in water has no strong, clear peak between 0.5 and 5 eV, but rises to 61 μm² per μm³ by 5 eV. The sphere's plasmon needs ε₁ near −3.5 and a small ε₂.", "From 0.81 eV to 2.07 eV, ε₁ is negative for one polarisation and positive for another, and that is the widest of several such stretches. But to count as hyperbolic it has to be larger in size than ε₂ in both, and no such range is 0.05 eV wide. Within that stretch it comes nearest at 1.88 eV, where ε is 3.3 + 25i across c and −13 + 20i along c."]}, "run_times": {"this_property": ["r²SCAN single point with independent-particle optics (20 atoms, 192 k-points, 96-point k-mesh for the optics, 336 bands, k·p interpolation between the k-points): 6.3 min on 4 vCPUs (Intel Xeon)."]}}